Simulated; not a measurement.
{"step": "cyclo[CCH(O)CCHCHCH]* → CCHCHCHCCHO*", "face": "Mo(111)", "about": "Part of a network of reactions for the thermal atomic layer deposition of Mo on itself. The slab was cut from the crystal at rev-vdW-DF2's lattice (a = 3.149 Å), and is 9.7 Å thick, with its lowest 50% of atoms held. In rev-vdW-DF2 its surface energy is 8% above that of the lowest face that was tried, (110). In rev-vdW-DF2's tests of this slab with Cl, CO and an adatom, a finer k-mesh than the energies' moved an energy of adsorption by up to 0.03 eV (1.5%), a wider cell (where the site was the same) by 0.010 eV (0.6%), and more held layers by 0.06 eV (3.7%), where the percentages are of those energies' mean size.", "method": "Plane-wave PAW DFT in our DFT code. rev-vdW-DF2 made the structures and vibrations, from starts that learned potentials proposed, and r²SCAN+rVV10, optB88-vdW and RPBE are single points on those structures. optB88-vdW is close kin to rev-vdW-DF2, so their agreement shows little, and RPBE has no dispersion, so it binds large fragments too weakly. A star marks what is adsorbed. Each fragment is alone in its cell on a clean face, where a film that grows is crowded and rough. Energies are electronic, with no zero-point energy unless they say so. The slab is Mo84, with its lowest 42 atoms held, in a cell of 1.20 nm² by 25 Å, with a dipole correction. Its k-mesh is 2×2 shifted for structures and 3×3 shifted for energies, which are extrapolated from a Gaussian smearing of 0.2 eV. Each energy had a search for lower electronic states. rev-vdW-DF2's also tested for a magnet, and the other methods have spin only where it found one. Wavenumbers are with the slab held still, so by the reduced mass the stretch of a bond to one of its atoms is too low, by up to about half where that atom is much the lighter. Reactants and products are each at their lowest found, and apart, from runs that aren't among those timed here. Atoms count as bonded within 1.22 times the sum of their covalent radii plus 0.1 Å, and hollows of different stacking aren't told apart.", "search": "The learned potential PET-MAD began 18 scans and 40 guesses with the bonds half made, and refined the lowest, which it also tried at 24 other places. Another learned potential climbed from 32 copies of the lowest tops. DFT tried 2 of the lowest paths, and a lower one may exist. Moves between sites and conformers are taken to be faster than the step. One calculator jumped between all these structures, which is the likely cause of any warning on its trajectory's energy.", "known_errors": ["Against 15 barriers of small molecules on Ru, Rh, Ir and NiAl, derived from measurements (three are those of functionals that match molecular beams, one of them RPBE), the mean absolute error was 0.41 eV (46% of the mean size) in rev-vdW-DF2, 0.50 (55%) in r²SCAN+rVV10, 0.35 (39%) in optB88-vdW and 0.16 (18%) in RPBE. On average rev-vdW-DF2 put the 7 from the gas 0.56 eV (77%) too low, the 5 splittings on the surface 0.29 eV (31%) too low and the 3 recombinations 0.28 eV (22%) too high. In rev-vdW-DF2, 29 differences between them of over 0.2 eV (0.87 on average) were 58% off, and 86% had the right sign. So rev-vdW-DF2 missed our pass mark (0.2 eV and 25%, with differences under 50% off and 85% right in sign). RPBE met it. Trends between faces are barely tested. No measured case had a halogen, a precursor or a large ligand, or was on Mo or a silicide.", "A random 162 steps were searched again on PET-MAD alone, about three times as hard and from another seed. In rev-vdW-DF2 its top was over 0.1 eV lower (about 14% of a typical barrier) in 24, and that much higher in 11. Only 10 of the lower ones were converged saddles that lead to the products, and those were at most 0.5 eV lower.", "As a test of the program alone, VASP made r²SCAN+rVV10 single points on the same structures for 1099 steps of smaller fragments without spin. Its barriers differed from our DFT code's by a mean 0.004 eV (0.6% of their mean size), and by at most 0.03."], "outcome": "The top is a saddle that was converged on DFT's forces, with a negative curvature along its mode. DFT relaxations from its two sides gave the structures before and after it. Those could stop at 0.05 eV/Å, so either may be a shelf and no true minimum.", "top_above_the_reactants_eV": {"rev-vdW-DF2": 0.88, "r²SCAN+rVV10": 0.93, "optB88-vdW": 0.86, "RPBE": 0.86, "range": "0.07 eV, 8% of their mean size (0.07 eV without RPBE)"}, "reaction_energy_eV": {"rev-vdW-DF2": -0.42, "r²SCAN+rVV10": -0.45, "optB88-vdW": -0.36, "RPBE": -0.37, "range": "0.09 eV, 23% of their mean size (0.09 eV without RPBE)", "signs": "agree"}, "rates": {"about": "By transition-state theory, at kT/h over the highest in free energy of the top and the two sides, with no tunnelling, diffusion or count of equivalent paths. Where two fragments meet, a constant is per site, and is to be multiplied by both coverages. The adsorbate's atoms vibrate harmonically on a rigid slab, with imaginary modes and those under 50 cm⁻¹ raised to that, which understates the entropy of what is loosely bound.", "°C": [200, 300, 400], "forward": {"rev-vdW-DF2_zero_point_change_to_the_top_eV": -0.08, "rev-vdW-DF2_prefactor_over_the_top_at_300_°C_per_s": "1.8e+13", "log10_rate_constant_per_s": {"rev-vdW-DF2": [4.7, 6.2, 7.4], "r²SCAN+rVV10": [4.2, 5.8, 7.0], "optB88-vdW": [4.9, 6.5, 7.5], "RPBE": [4.9, 6.5, 7.5], "range": [0.7, 0.7, 0.5], "range_without_RPBE": [0.7, 0.7, 0.5]}}, "backward": {"rev-vdW-DF2_zero_point_change_to_the_top_eV": 0.0, "rev-vdW-DF2_prefactor_over_the_top_at_300_°C_per_s": "6.0e+12", "log10_rate_constant_per_s": {"rev-vdW-DF2": [-1.2, 1.3, 3.0], "r²SCAN+rVV10": [-2.0, 0.6, 2.4], "optB88-vdW": [-0.2, 2.1, 3.7], "RPBE": [-0.4, 1.9, 3.5], "range": [1.8, 1.5, 1.3], "range_without_RPBE": [1.8, 1.5, 1.3]}}}, "in_rev-vdW-DF2": {"apart": {"cyclo[CCH(O)CCHCHCH]*": "O to 2 Mo; C to 3 Mo (×2); C to 1 Mo (×3)", "CCHCHCHCCHO*": "C to 4 Mo; C to 1 Mo (×2); H to 1 Mo; C to 2 Mo (×3); O to 1 Mo"}, "along_the_path": {"before": {"eV_against_the_top_on_the_structures_mesh": -0.87, "parting_C2–C11_Å": 1.53, "bonded": "O to 2 Mo; C to 3 Mo (×2); C to 1 Mo (×3)"}, "top": {"eV_against_the_top_on_the_structures_mesh": 0.0, "parting_C2–C11_Å": 2.35, "bonded": "O to 2 Mo; C to 1 Mo (×3); C to 2 Mo (×2); C to 3 Mo"}, "after": {"eV_against_the_top_on_the_structures_mesh": -0.33, "parting_C2–C11_Å": 3.52, "bonded": "O to 2 Mo; C to 2 Mo (×2); C to 1 Mo (×2); C to 3 Mo"}}, "at_the_top": {"bonds_to_the_slab_Å": {"O1–Mo(s)": [2.13, 2.15], "C2–Mo(s)": [2.51], "C4–Mo(s)": [2.15, 2.51], "C5–Mo(s)": [2.42, 2.57], "C7–Mo(s)": [2.3], "C9–Mo(s)": [2.3], "C11–Mo(s)": [2.02, 2.35, 2.39]}, "own_bonds_Å": {"O1–C2": 1.36, "C2–C4": 1.45, "C4–C5": 1.46, "C5–C7": 1.44, "C7–C9": 1.43, "C9–C11": 1.43}, "bader_charge_e": -2.16, "bader_charges_e": {"O1": -1.13, "C2": 0.47, "C4": -0.46, "C5": -0.22, "C7": -0.15, "C9": -0.14, "C11": -0.7}, "work_function_eV": {"clean": 4.27, "with_it": 4.02}, "d_band_centre_of_the_bonded_atoms_when_clean_eV": -0.15, "largest_move_of_a_slab_atom_Å": 0.34, "wavenumbers_cm-1": "64i 133 148 164 235 285 333 360 396 411 435 507 529 574 708 742 791 821 875 941 1016 1069 1111 1156 1188 1298 1319 1345 1371 2974 2994 3015 3074", "structure_Å": "O1 0.00 0.00 1.31; C2 1.30 0.12 1.72; H3 1.44 -0.22 2.75; C4 2.18 1.15 1.22; C5 3.52 1.13 1.79; H6 3.99 2.09 2.06; C7 4.08 -0.03 2.44; H8 4.91 0.10 3.13; C9 3.66 -1.36 2.12; H10 4.22 -2.18 2.58; C11 2.71 -1.66 1.10; Mo(s) -0.58 0.58 -0.68; Mo(s) 0.55 -1.70 0.16; Mo(s) 3.65 1.98 -0.63; Mo(s) 1.11 2.59 0.05; Mo(s) 4.53 -0.40 0.22; Mo(s) 2.90 -2.44 -0.75"}}, "run_times": ["a search for a fragment's poses with the learned potential PET-MAD (95 atoms): 1,153 s on 16 vCPUs (Intel Xeon).", "a search for a step's saddles with the learned potential PET-MAD (95 atoms): 1,027 s on 16 vCPUs (AMD EPYC).", "rev-vdW-DF2 search for a saddle and its ends in our DFT code, with the learned potential PET-MAD choosing the steps (95 atoms): 4,046 s on 16 vCPUs (Intel Xeon).", "rev-vdW-DF2 relaxation of a slab in our DFT code (84 atoms): 71 s on 16 vCPUs (Intel Xeon).", "rev-vdW-DF2 single point on a slab in our DFT code, with a search for lower electronic states, 3 runs (84 to 95 atoms): 55 to 929 s each on 16 vCPUs (AMD EPYC, Intel Xeon).", "r²SCAN+rVV10 single point on a slab in our DFT code, with a search for lower electronic states, 2 runs (84 to 95 atoms): 183 to 424 s each on 16 vCPUs (AMD EPYC, Intel Xeon).", "optB88-vdW single point on a slab in our DFT code, with a search for lower electronic states, 2 runs (84 to 95 atoms): 69 to 81 s each on 16 vCPUs (AMD EPYC, Intel Xeon).", "RPBE single point on a slab in our DFT code, with a search for lower electronic states, 2 runs (84 to 95 atoms): 153 to 168 s each on 16 vCPUs (Intel Xeon).", "searches for saddles and their ends with a learned potential, and not DFT (95 atoms): 26 s on one shared H100.", "rev-vdW-DF2 force constants of an adsorbate by finite differences in our DFT code, 2 runs (95 atoms): 858 to 884 s each on 16 vCPUs (AMD EPYC, Intel Xeon)."]}